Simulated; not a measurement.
{"formula": "CdIn2S4", "space_group": "Fd-3m", "property": "the band gap in LAK, TASK, mTASK or HLE17, semilocal stand-ins for a hybrid", "method": {"name": "a meta-GGA made for gaps, starting from the crystal as relaxed in r²SCAN", "program": "VASP 6.6.1", "settings": {"functional": "mTASK"}, "run_in": "mTASK", "in_general": "Each meta-GGA is self-consistent on the ground state's structure and magnetic order, without spin–orbit coupling. In our tests against measured gaps, mean errors for s–p semiconductors and wide-gap insulators were: TASK +0.1 and −0.5 eV, mTASK +0.4 and +0.5, LAK −0.2 and −2.4, HLE17 −0.3 and −1.7, and r²SCAN −0.6 and −2.5. All were low for oxides with empty d shells, and TASK averaged −0.7 in oxides and fluorides. VASP gives the levels, and our own scripts find the band edges. Any check in GPAW calls Libxc through a wrapper of our own for LAK and HLE17, and makes some of its PAW files afresh.", "caveats": ["It is calculated as a normal spinel, with all the Cd on the tetrahedral sites. Real samples can be partly inverted."]}, "structure": {"origin_choice": 2, "cell": {"a": 10.918}, "sites": [["Cd", "8a", 0.125, 0.125, 0.125], ["In", "16d", 0.5, 0.5, 0.5], ["S", "32e", 0.2595, 0.2595, 0.2595]], "relaxed_in": "r²SCAN", "starting_structure": "a measured one from the Crystallography Open Database"}, "values": {"band_gap_in_mTASK_in_eV": 3.08, "excess_of_the_least_direct_gap_over_the_band_gap_in_mTASK_in_eV": 0.16}, "notes_on_the_results": {"notes": ["Band gap in mTASK, by VASP, on the structure that r²SCAN gave: 3.08 eV, indirect, from a point near k = (0.59, 0.59, 0) to Γ. The least direct gap is 3.24 eV, at Γ. Here k is in the reciprocal axes of the conventional cell.", "Band gap in r²SCAN itself, by our DFT code in the ground state: 1.77 eV, indirect, from a point near k = (0.6, 0.6, 0) to Γ."]}, "run_times": {"this_calculation": ["VASP, mTASK ground state and band-edge search (14 atoms, 3×3×3 k-mesh): 12 min on 16 vCPUs (AMD EPYC)."]}}